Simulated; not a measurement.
{"material": "Ni₃Sn₄ on diamond(001)", "family": "contacts to diamond", "design": {"semiconductor": "diamond", "face": "(001)", "contact": "Ni3Sn4", "termination": null}, "name": "Ni₃Sn₄ on diamond(001)", "semiconductor": "diamond", "semiconductor_face": "(001)", "contact": "Ni3Sn4", "contact_structure": "relaxed from COD 2106093", "contact_space_group": "C2/m", "spin": "none, so any magnetic order is left out", "terminating_element": null, "segregated_element": null, "method": "Periodic cells of alternating semiconductor and contact, each with two interfaces and its own orientation of the contact, which takes the strain. The learned potential PET-MAD chose each cell's endings and arrangement. Our DFT code then relaxed all but the semiconductor's middle in r²SCAN (PAW, 480 eV). A barrier joins r²SCAN's Fermi level to the bulk's HSE06 band edges through the electrostatic potential in that middle, with spin–orbit coupling in the valence edge. It and the interface energy are means of the cell's two interfaces. The interface energy is against the bulk semiconductor and the strained contact, whose strain energy is the learned potential's, at the chemical potentials given, which are in the middle of any range that is left free, and against the pure element for any added atoms. That with no reservoir has each cell at the potentials that favour it least, of those that the two crystals allow. A relaxation has settled once its forces are under 0.12 eV/Å and the next step promises under 0.03 eV, or once they are under 0.35 eV/Å and two steps have gained under 0.03 eV.", "check_against_measurements": {"summary": "This method failed its comparison with measurements on such contacts. Against published hole barriers of 38 contacts on bare or terminated diamond, it was 0.62 eV off (root mean square), and 0.31 eV too high on average. The difference between two contacts or terminations was 0.66 eV off, which ties with the 0.67 eV of predicting none. Compounds and interface energies are unchecked. That comparison came before terminated faces were made to keep their order, and a rerun of most of those cases was no better. The calculated gap is 5.30 eV, against a measured 5.47 (as quoted by Baumann and Nemanich, Journal of Applied Physics 83, 2072, 1998). So these values are this method's, and aren't known to be a real contact's.", "properties": {}}, "notes": ["with one cell, the barrier is that of the arrangement found, and another search could give a different one", "every interface is clean and at 0 K; the search lets the outer 3 to 4 Å of each crystal mix, which for a reactive metal can take up most or all of the contact, as that may be only 11 Å thick", "the search is short and can miss the lowest arrangement, and the barriers have no image lowering or band bending", "the k-mesh is shifted to leave out the zone's centre, so states at a band's very edge aren't sampled; a negative barrier means that the Fermi level lies in the band, and its size is rough", "VASP supplied the band edges' small steps from the k-mesh to the true extrema, and the spin–orbit shift"], "electron_barrier_eV": 4.65, "hole_barrier_eV": 0.65, "hse06_band_gap_eV": 5.3, "interface_energy_J_per_m2": 3.98, "interface_energy_with_no_reservoir_J_per_m2": 3.98, "values_are": "means over the cells", "cells_without_a_result": 0, "barrier_standard_error_eV": 0.14, "barrier_standard_error_is": "from the 0.14 eV by which such a contact's cells usually scatter", "chemical_potentials_against_the_elements_eV": {"C": 0.0, "Ni": -0.29, "Sn": -0.21}, "cells": [{"contact_face": "(100)", "contact_strains_percent": [-3.3, -6.9], "area_angstrom2": 38.0, "formula": "C132Ni12Sn16", "electron_barrier_eV": 4.65, "hole_barrier_eV": 0.65, "interface_energy_J_per_m2": 3.98, "k_mesh": [6, 4, 1], "largest_force_eV_per_angstrom": 0.336, "relaxation_settled": true, "thickest_mixed_layer_angstrom": 0.0, "contact_atoms": 28, "contact_atoms_over_3.6_angstrom_from_the_semiconductors": 16, "structure_from_the_learned_potential": {"lattice_angstrom": [[5.035, 0.0, 0.0], [0.0, 7.553, 0.0], [-2.746, -3.155, 32.786]], "species": ["Ni", "Ni", "Sn", "Sn", "Sn", "Sn", "Ni", "Ni", "C", "C", "C", "C", "C", "C", "C", "C", "C", "C", "C", "C", "C", "C", "C", "C", "C", "C", "C", "C", "C", "C", "C", "C", "C", "C", "C", "C", "C", "C", "C", "C", "C", "C", "C", "C", "C", "C", "C", "C", "C", "C", "C", "C", "C", "C", "C", "C", "C", "C", "C", "C", "C", "C", "C", "C", "C", "C", "C", "C", "C", "C", "C", "C", "C", "C", "C", "C", "C", "C", "C", "C", "C", "C", "C", "C", "C", "C", "C", "C", "C", "C", "C", "C", "C", "C", "C", "C", "C", "C", "C", "C", "C", "C", "C", "C", "C", "C", "C", "C", "C", "C", "C", "C", "C", "C", "C", "C", "C", "C", "C", "C", "C", "C", "C", "C", "C", "C", "C", "C", "C", "C", "C", "C", "C", "C", "C", "C", "C", "C", "C", "C", "Ni", "Ni", "Sn", "Sn", "Sn", "Sn", "Ni", "Ni", "Sn", "Sn", "Sn", "Sn", "Ni", "Ni", "Ni", "Ni", "Sn", "Sn", "Sn", "Sn"], "cartesian_positions_angstrom": [[1.38, 1.828, -13.664], [1.385, 5.717, -13.662], [4.952, 3.773, -13.135], [4.987, -0.006, -12.59], [2.555, 2.078, -11.381], [2.558, 5.468, -11.381], [0.014, 5.36, -11.234], [0.013, 2.184, -11.235], [5.03, 3.775, -9.926], [2.513, 3.775, -9.88], [5.036, 0.843, -9.7], [5.038, 6.7, -9.699], [2.519, 0.771, -9.633], [2.526, 6.774, -9.633], [3.771, 3.77, -9.044], [1.257, 3.77, -9.042], [3.787, 6.393, -8.856], [3.784, 1.143, -8.857], [1.257, 6.395, -8.859], [1.252, 1.145, -8.856], [3.769, 2.489, -8.078], [3.78, 5.048, -8.075], [1.25, 2.49, -8.072], [1.26, 5.046, -8.072], [3.786, 7.545, -7.871], [1.246, -0.008, -7.869], [2.514, 2.507, -7.166], [5.036, 5.03, -7.165], [2.521, 5.035, -7.165], [5.027, 2.508, -7.166], [2.516, 0.0, -7.034], [5.034, -0.006, -7.026], [2.517, 3.769, -6.275], [5.035, 3.77, -6.271], [2.521, 6.277, -6.21], [2.512, 1.271, -6.202], [5.035, 6.269, -6.205], [-0.004, 1.271, -6.204], [3.774, 3.772, -5.369], [1.26, 3.773, -5.373], [1.262, 6.268, -5.326], [3.776, 6.267, -5.324], [3.774, 1.277, -5.324], [1.252, 1.278, -5.325], [3.775, 2.525, -4.449], [3.779, 5.021, -4.451], [1.258, 5.017, -4.451], [1.259, 7.551, -4.451], [3.776, -0.006, -4.452], [1.261, 2.527, -4.45], [2.518, 0.0, -3.561], [2.518, 2.518, -3.561], [2.518, 5.036, -3.561], [0.0, 0.0, -3.561], [0.0, 2.518, -3.561], [0.0, 5.036, -3.561], [2.518, 1.259, -2.67], [2.518, 3.777, -2.67], [2.518, 6.294, -2.67], [0.0, 1.259, -2.67], [0.0, 3.777, -2.67], [5.036, 6.294, -2.67], [3.777, 6.294, -1.78], [3.777, 1.259, -1.78], [3.777, 3.777, -1.78], [1.259, 6.294, -1.78], [1.259, 1.259, -1.78], [1.259, 3.777, -1.78], [3.777, 7.553, -0.89], [3.777, 2.518, -0.89], [3.777, 5.036, -0.89], [1.259, 7.553, -0.89], [1.259, 2.518, -0.89], [1.259, 5.036, -0.89], [0.0, 5.036, 0.0], [0.0, 0.0, 0.0], [0.0, 2.518, 0.0], [2.518, 5.036, 0.0], [2.518, 0.0, 0.0], [2.518, 2.518, 0.0], [0.0, 6.294, 0.89], [0.0, 1.259, 0.89], [0.0, 3.777, 0.89], [2.518, 6.294, 0.89], [2.518, 1.259, 0.89], [2.518, 3.777, 0.89], [1.259, 3.777, 1.78], [1.259, 6.294, 1.78], [1.259, 1.259, 1.78], [3.777, 3.777, 1.78], [3.777, 6.294, 1.78], [3.777, 1.259, 1.78], [1.259, 5.036, 2.67], [1.259, 7.553, 2.67], [1.259, 2.518, 2.67], [3.777, 5.036, 2.67], [3.777, 7.553, 2.67], [3.777, 2.518, 2.67], [2.518, 2.518, 3.561], [2.518, 5.036, 3.561], [2.518, 0.0, 3.561], [5.036, 2.518, 3.561], [5.036, 5.036, 3.561], [5.036, 0.0, 3.561], [5.037, 3.794, 4.436], [2.518, 3.793, 4.436], [5.036, 1.241, 4.438], [2.517, 1.243, 4.436], [2.516, 6.294, 4.472], [5.036, 6.296, 4.473], [1.26, 3.795, 5.318], [1.259, 1.247, 5.319], [3.776, 1.24, 5.316], [3.778, 3.791, 5.313], [1.259, 6.295, 5.38], [3.776, 6.29, 5.376], [3.776, 2.516, 6.133], [1.256, 2.521, 6.141], [1.264, 5.033, 6.273], [3.776, 5.028, 6.273], [1.257, 0.006, 6.273], [3.776, -0.002, 6.273], [5.023, 2.519, 6.979], [2.526, 2.519, 6.977], [2.52, 5.01, 7.188], [2.517, 0.024, 7.181], [0.003, 5.011, 7.18], [5.034, 0.027, 7.185], [5.024, 1.373, 7.969], [2.52, 1.368, 7.966], [2.524, 3.665, 7.971], [5.029, 3.667, 7.97], [2.522, 6.298, 8.148], [0.009, 6.293, 8.148], [1.256, 1.737, 8.745], [1.26, 3.288, 8.745], [3.77, 1.668, 8.812], [3.777, 3.361, 8.814], [1.265, 6.286, 8.984], [3.787, 6.288, 9.038], [3.761, 0.333, 10.35], [3.761, 4.698, 10.352], [1.22, 0.423, 10.488], [1.22, 4.599, 10.492], [3.824, 2.514, 11.719], [3.863, 6.288, 12.246], [2.395, 0.672, 12.778], [2.392, 4.35, 12.779], [1.112, 6.296, 13.828], [0.968, 2.504, 13.705], [3.739, 0.655, 14.944], [3.745, 4.363, 14.926], [1.24, 0.644, 15.54], [1.238, 4.374, 15.498], [4.827, 6.264, 16.358], [4.829, 2.53, 16.402], [2.328, 6.25, 16.957], [2.321, 2.542, 16.977], [-0.082, 0.611, 18.075], [0.069, 4.403, 18.192]]}, "structure_relaxed_in_r2scan": {"lattice_angstrom": [[5.035, 0.0, 0.0], [0.0, 7.553, 0.0], [-2.668, -3.148, 32.822]], "species": ["Ni", "Ni", "Sn", "Sn", "Sn", "Sn", "Ni", "Ni", "C", "C", "C", "C", "C", "C", "C", "C", "C", "C", "C", "C", "C", "C", "C", "C", "C", "C", "C", "C", "C", "C", "C", "C", "C", "C", "C", "C", "C", "C", "C", "C", "C", "C", "C", "C", "C", "C", "C", "C", "C", "C", "C", "C", "C", "C", "C", "C", "C", "C", "C", "C", "C", "C", "C", "C", "C", "C", "C", "C", "C", "C", "C", "C", "C", "C", "C", "C", "C", "C", "C", "C", "C", "C", "C", "C", "C", "C", "C", "C", "C", "C", "C", "C", "C", "C", "C", "C", "C", "C", "C", "C", "C", "C", "C", "C", "C", "C", "C", "C", "C", "C", "C", "C", "C", "C", "C", "C", "C", "C", "C", "C", "C", "C", "C", "C", "C", "C", "C", "C", "C", "C", "C", "C", "C", "C", "C", "C", "C", "C", "C", "C", "Ni", "Ni", "Sn", "Sn", "Sn", "Sn", "Ni", "Ni", "Sn", "Sn", "Sn", "Sn", "Ni", "Ni", "Ni", "Ni", "Sn", "Sn", "Sn", "Sn"], "cartesian_positions_angstrom": [[1.323, 1.803, -13.661], [1.339, 5.742, -13.674], [4.925, 3.777, -13.196], [4.964, -0.004, -12.536], [2.576, 2.051, -11.399], [2.574, 5.505, -11.399], [0.038, 5.241, -11.176], [0.038, 2.316, -11.178], [5.027, 3.779, -9.843], [2.516, 3.777, -9.892], [5.037, 0.872, -9.703], [5.04, 6.685, -9.697], [2.522, 0.784, -9.647], [2.524, 6.773, -9.647], [3.772, 3.778, -9.013], [1.261, 3.776, -9.01], [3.792, 6.395, -8.863], [3.791, 1.161, -8.864], [1.255, 6.392, -8.866], [1.25, 1.164, -8.866], [3.779, 2.494, -8.071], [3.774, 5.062, -8.07], [1.268, 2.493, -8.068], [1.253, 5.063, -8.071], [3.788, 7.555, -7.876], [1.248, 0.001, -7.879], [2.525, 2.509, -7.157], [5.031, 5.041, -7.156], [2.515, 5.036, -7.165], [5.04, 2.51, -7.163], [2.518, -0.002, -7.038], [5.036, 0.001, -7.032], [2.518, 3.776, -6.265], [5.034, 3.772, -6.269], [2.518, 6.274, -6.21], [2.519, 1.27, -6.204], [5.033, 6.282, -6.202], [0.001, 1.274, -6.204], [3.778, 3.777, -5.361], [1.257, 3.775, -5.362], [1.259, 6.284, -5.327], [3.775, 6.284, -5.321], [3.779, 1.273, -5.323], [1.259, 1.275, -5.323], [3.776, 2.525, -4.449], [3.774, 5.029, -4.449], [1.262, 5.033, -4.452], [1.257, 7.554, -4.441], [3.778, 0.004, -4.439], [1.259, 2.524, -4.447], [2.518, 0.0, -3.561], [2.518, 2.518, -3.561], [2.518, 5.036, -3.561], [0.0, 0.0, -3.561], [0.0, 2.518, -3.561], [0.0, 5.036, -3.561], [2.518, 1.259, -2.67], [2.518, 3.777, -2.67], [2.518, 6.294, -2.67], [0.0, 1.259, -2.67], [0.0, 3.777, -2.67], [5.036, 6.294, -2.67], [3.777, 6.294, -1.78], [3.777, 1.259, -1.78], [3.777, 3.777, -1.78], [1.259, 6.294, -1.78], [1.259, 1.259, -1.78], [1.259, 3.777, -1.78], [3.777, 7.553, -0.89], [3.777, 2.518, -0.89], [3.777, 5.036, -0.89], [1.259, 7.553, -0.89], [1.259, 2.518, -0.89], [1.259, 5.036, -0.89], [0.0, 5.036, 0.0], [0.0, 0.0, 0.0], [0.0, 2.518, 0.0], [2.518, 5.036, 0.0], [2.518, 0.0, 0.0], [2.518, 2.518, 0.0], [0.0, 6.294, 0.89], [0.0, 1.259, 0.89], [0.0, 3.777, 0.89], [2.518, 6.294, 0.89], [2.518, 1.259, 0.89], [2.518, 3.777, 0.89], [1.259, 3.777, 1.78], [1.259, 6.294, 1.78], [1.259, 1.259, 1.78], [3.777, 3.777, 1.78], [3.777, 6.294, 1.78], [3.777, 1.259, 1.78], [1.259, 5.036, 2.67], [1.259, 7.553, 2.67], [1.259, 2.518, 2.67], [3.777, 5.036, 2.67], [3.777, 7.553, 2.67], [3.777, 2.518, 2.67], [2.518, 2.518, 3.561], [2.518, 5.036, 3.561], [2.518, 0.0, 3.561], [5.036, 2.518, 3.561], [5.036, 5.036, 3.561], [5.036, 0.0, 3.561], [5.036, 3.792, 4.441], [2.519, 3.792, 4.44], [5.032, 1.243, 4.444], [2.516, 1.243, 4.442], [2.518, 6.294, 4.476], [5.035, 6.294, 4.478], [1.26, 3.788, 5.321], [1.258, 1.242, 5.326], [3.773, 1.245, 5.323], [3.776, 3.794, 5.317], [1.259, 6.289, 5.384], [3.775, 6.297, 5.384], [3.774, 2.521, 6.145], [1.256, 2.517, 6.154], [1.256, 5.022, 6.28], [3.771, 5.03, 6.276], [1.259, 0.002, 6.279], [3.778, 0.007, 6.278], [5.02, 2.519, 6.992], [2.527, 2.516, 6.996], [2.513, 5.006, 7.192], [2.518, 0.022, 7.187], [-0.004, 5.009, 7.188], [5.038, 0.023, 7.191], [5.023, 1.359, 7.979], [2.525, 1.351, 7.982], [2.521, 3.676, 7.986], [5.022, 3.676, 7.982], [2.517, 6.293, 8.126], [0.009, 6.29, 8.133], [1.256, 1.73, 8.767], [1.252, 3.294, 8.767], [3.775, 1.645, 8.817], [3.774, 3.386, 8.816], [1.266, 6.288, 9.012], [3.785, 6.291, 8.957], [3.73, 0.197, 10.299], [3.729, 4.834, 10.296], [1.191, 0.463, 10.519], [1.191, 4.562, 10.522], [3.83, 2.516, 11.658], [3.863, 6.289, 12.32], [2.431, 0.709, 12.783], [2.416, 4.32, 12.795], [1.154, 6.31, 13.821], [0.958, 2.495, 13.682], [3.763, 0.67, 14.97], [3.778, 4.36, 14.944], [1.246, 0.662, 15.534], [1.256, 4.357, 15.437], [4.865, 6.25, 16.41], [4.856, 2.554, 16.505], [2.35, 6.242, 16.974], [2.334, 2.552, 17.001], [-0.071, 0.602, 18.122], [0.124, 4.418, 18.26]]}}], "run_times": ["structure search with the learned potential PET-MAD (160 atoms): 1,114 s on 16 vCPUs (AMD EPYC).", "r²SCAN relaxation in our DFT code (160 atoms): 219 s on 16 vCPUs (AMD EPYC).", "r²SCAN single point in our DFT code (160 atoms): 439 s on 16 vCPUs (Intel Xeon)."]}